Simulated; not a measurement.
{"formula": "Cu6NbVTe8", "space_group": "P-42m", "property": "point defect", "of": {"defect": "Te vacancy", "site": ["Te", "4n", 0.252, 0.252, 0.3745]}, "method": {"name": "DD-RSH-CAM supercell at one k-point, with the atoms held where r²SCAN+rVV10 left them after a search in PBEsol, and corrected for its size", "program": "VASP 6.6.1, with our DFT code for the band gap and the permittivities, and pydefect 0.10.1 for the correction", "known_error": "Seven anion vacancies' levels were 0.2 eV from measured ones on average."}, "notes": ["The remaining notes are on the crystal's structure and ground state.", "r²SCAN+rVV10 puts Cu's and Ag's filled d levels too high, so such a compound's gap is typically 0.6 to 1.1 eV too narrow, and can close."], "caution": "Some of these results are doubtful; see the notes after them.", "structure": {"cell": {"a": 5.877, "c": 11.739}, "sites": [["Cu", "2e", 0.5, 0, 0], ["Cu", "2f", 0.5, 0, 0.5], ["Cu", "2g", 0, 0, 0.2506], ["Nb", "1a", 0, 0, 0], ["V", "1c", 0, 0, 0.5], ["Te", "4n", 0.252, 0.252, 0.3745], ["Te", "4n", 0.2606, 0.2606, 0.8691]], "relaxed_in": "r²SCAN+rVV10", "starting_structure": "a guess, made by putting other elements into another crystal's structure, and relaxing or resizing it with learned potentials"}, "values": {"host_band_gap_eV": 1.43, "stable_charges": null, "transition_levels": [{"charges": "+1/0", "above_valence_band_eV": null, "below_conduction_band_eV": null}]}, "ground_state": {"method": "r²SCAN+rVV10", "program": "our DFT code", "energy_above_hull_meV_per_atom": 0, "magnetic_order": "none"}, "notes_on_the_results": {"notes": ["Charges from +2 to 0 were calculated, in a supercell of 64 atoms whose images lie 11.8 Å apart. There, at one mean-value k-point, away from Γ, VASP relaxed eight defect structures with PBEsol, and then, with r²SCAN+rVV10, the best at each charge that the defect held. A relaxation stops, often at its first step in the second functional, once it is predicted to gain under 4 meV more in the first or 8 meV in the second, and that gain is counted. One that runs out of steps may have up to 50 meV left. The size correction (after Kumagai and Oba) uses a static permittivity of 10.5 to 10.6 by axis. Of two sites it is on the one that is lowest at a charge of +2, by 0.17 eV in PBEsol. Its other charges were started only there, and on another site its levels may differ.", "VASP then ran DD-RSH-CAM on two of the defect's structures and on the perfect cell, with the atoms held. Those are the states that were stable in r²SCAN or might become so, and the hybrid hasn't tested any other charge. The valence-band top is the perfect cell's highest level, moved by r²SCAN's step from its k-point to the true top, and the gap of 1.4 eV is DD-RSH-CAM's by our DFT code. These values leave out spin–orbit coupling, which narrows the ground state's gap by 0.08 eV. DD-RSH-CAM's share of exact exchange falls from 100% at short range to 10% at long range, which is the inverse of the crystal's electronic permittivity, and is half way between at 0.4 Å. Where a band edge is made of d levels whose shell isn't full, DD-RSH-CAM's gap can be far too wide: by 1 to 3 eV in the monoxides from MnO to NiO (Liu et al., 2020, J. Phys.: Condens. Matter 32, 015502). In our tests it is 0.7 eV too wide in TiO₂, whose shell is empty, and in LiCoO₂, whose cobalt has no moment, it is 6.5 eV where HSE06 gives 4.2. In our tests DD-RSH-CAM gives Cu₂O its measured gap, but makes those of CuCl, CuBr and CuI 0.5 to 0.8 eV too wide.", "As the Fermi level rises through the gap, the defect's charge seems to go from +1 to 0. (+1/0) isn't settled: at a charge of 0, a further electron may well be held like the one before it, but this method can't show by how much. It isn't known whether the defect can turn negative.", "Counting from the valence-band top, the study from r²SCAN+rVV10's energies, in HSE06's gap of 1.4 eV, has (+1/0) at 0.86 eV. That puts (+1/0) 0.49 eV below HSE06's conduction-band bottom.", "At a charge of +1, with one unpaired electron and 59% of the atoms' spin on four V, its 3 nearest Cu (at first 2.55 Å away) move about 0.4 Å outwards, and its nearest V (at first 2.56 Å away) moves about 0.2 Å outwards.", "At a charge of +1, DD-RSH-CAM leaves a force of 1.1 eV/Å, net of any in the perfect cell, on an atom, so that state might gain up to some tenths of an eV by relaxing. At a charge of +1 a carrier has a wide orbital, which in so small a cell gains up to 0.16 eV too much by exchange with itself, so it may be bound that much less.", "At a charge of +1 the host's own atoms have taken moments in the hybrid, which the runs without spin lack. That can make it far too stable, so these levels and energies can't be trusted.", "These further numbers aren't settled. By DD-RSH-CAM's own states, at +1 and 0, (+1/0) lies 0.25 eV inside the conduction band. The energy of so spread a hole depends on the cell. At its one k-point, the perfect crystal's highest filled level lies 0.27 eV below the valence-band top, and the hole gains up to 0.16 eV by exchange with itself.", "The study in r²SCAN has these doubts, which the hybrid hasn't tested. A separate search, for the crystal's doping limits, found this defect lower, with a formation energy at the valence-band top of 4.25 eV at a charge of −1, though perhaps on another site. So a stable charge or a level may be missing or wrong here."]}, "run_times": {"this_property": ["Our DFT code, r²SCAN DFPT permittivity and Born charges with their ground state (16 atoms, 64 k-points, further k-points of its own for the field's response): 86 s on 16 vCPUs (AMD EPYC).", "Our DFT code, RPA@r²SCAN dielectric matrix at one q-point with its ground state (16 atoms, 2 k-points, 1,691 empty bands, 150 eV screening cutoff): 72 s on 16 vCPUs (Intel Xeon).", "Our DFT code, DD-RSH-CAM single point (16 atoms, 75 k-points): 5.4 min on 16 vCPUs (Intel Xeon).", "Our DFT code, DD-RSH-CAM's screened stand-in single point with band energies (16 atoms, 75 k-points, bands at 5 k-points): 8.5 min on 32 vCPUs (AMD EPYC).", "Our DFT code, r²SCAN single point, 2 runs (16 atoms): 22 s (32 k-points) and 39 s (100 k-points) on 4 vCPUs (AMD EPYC).", "Our DFT code, r²SCAN single point with band energies (16 atoms, 64 k-points, bands at 59 k-points): 23 s on 16 vCPUs (AMD EPYC).", "Our DFT code, r²SCAN single point with band energies, 2 runs (16 atoms): 32 s (64 k-points, bands at 13 k-points) and 33 s (75 k-points, bands at 4 k-points) on 4 vCPUs (AMD EPYC).", "Our DFT code, HSE06 single point with band energies (16 atoms, 75 k-points, bands at 5 k-points): 3.9 min on 32 vCPUs (AMD EPYC).", "Our DFT code, r²SCAN DFPT Γ-point phonons, permittivity and Born charges with their ground state (16 atoms, 64 k-points, further k-points of its own for the field's response): 2.1 min on 16 vCPUs (AMD EPYC).", "pydefect, finite-size charge corrections, 9 runs: 2 to 4 s each on 4 vCPUs, summing to 24 s.", "Its runs, timed or not, include those on the perfect crystal, and the semilocal search for the defect's structures."]}}